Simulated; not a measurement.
{"formula": "Ti12NiZn3", "space_group": "P4/mmm", "property": "magnetic ground state among collinear orders", "method": {"name": "r²SCAN", "program": "dft", "known_error": "On metals of V to Ni other than oxides and halides in our tests, it told rightly whether a magnet has a net moment or is an antiferromagnet in 82 of 96, made strong magnets' net moments 14% too large on average, and gave moments to 13 of 22 that have no magnetic order. Its competing phases and elements may have used any of our builds. Put on one zero, their energies agreed within 0.13 meV per atom in nine of ten, but about one magnetic run in fifty ended in another state."}, "notes": ["The moments are spins alone, and a site's is that within a sphere whose radius is about 0.4 of its atom's shortest bond.", "A label such as Ti1 counts that element's sites, in the structure's order.", "Moments that are too large can reverse the polarisation's sign, as they do in iron.", "In our tests r²SCAN made most magnetic metals' net moments too large, a few by over half. A weak moment can be several times too large, and even a large one may not be real."], "caution": "Some of these results are doubtful; see the notes after them.", "values": {"magnetic_order": "ferrimagnetic", "kind_of_order_is_decided_in_this_method": false, "net_moment_μB_per_formula_unit": 2.29, "magnetisation_T": 0.11, "site_moments_μB": {"Ti1": 0.56, "Ti3": 0.05, "Ti4": [0.47, 0.23], "Ti5": [0.4, -0.67], "Ni": 0.39}, "spin_polarisation_at_fermi_level_percent": -5, "list_of_orders": [{"order": "the ground state's order (spins opposed in none of the Ti1–Ti4 pairs at 2.75 Å, all of the Ti5–Ti5 pairs at 2.83 Å and half of the Ti4–Ti5 pairs at 4.02 Å)", "energy_meV_per_magnetic_atom": -6.1}, {"order": "spins opposed in none of the Ti1–Ti4 pairs at 2.75 Å, none of the Ti5–Ti5 pairs at 2.83 Å, all of the Ti3–Ti4 pairs at 2.84 Å and all of the Ti4–Ti5 pairs at 4.02 Å (0.3 to 0.7 μB on only 11/12 of the Ti)", "energy_meV_per_magnetic_atom": -4.9}, {"order": "spins opposed in none of the Ti1–Ti4 pairs at 2.75 Å, half of the Ti2–Ti5 pairs at 2.83 Å, none of the Ti5–Ti5 pairs at 2.83 Å and half of the Ti4–Ti5 pairs at 4.02 Å", "energy_meV_per_magnetic_atom": -1.6}, {"order": "parallel spins (0.2 to 0.6 μB on only 3/4 of the Ti)", "energy_meV_per_magnetic_atom": 0}]}, "structure": {"cell": {"a": 4.007, "c": 15.78}, "sites": [["Ti", "1a", 0, 0, 0], ["Ti", "1b", 0, 0, 0.5], ["Ti", "2g", 0, 0, 0.2463], ["Ti", "4i", 0, 0.5, 0.1191], ["Ti", "4i", 0, 0.5, 0.3737], ["Ni", "1c", 0.5, 0.5, 0], ["Zn", "1d", 0.5, 0.5, 0.5], ["Zn", "2h", 0.5, 0.5, 0.2468]], "relaxed_in": "r²SCAN", "starting_structure": "a calculated one from the Alexandria database"}, "ground_state": {"method": "r²SCAN", "program": "dft", "energy_above_hull_meV_per_atom": 65}, "notes_on_the_results": {"notes": ["By their coarse meshes of k-points, the list's energies can be several meV off.", "The polarisation is averaged over about 0.1 eV, and is negative since it favours the minority spin.", "The magnetic order is undecided, since the lowest states are too close to rank with confidence. One of them has opposed spins and no net moment, and the values are for another. Spins are parallel out to 2.75 Å, and opposed in all of the Ti5–Ti5 pairs at 2.83 Å and in all at 3.98 Å. That leaves out the Ti atoms with smaller moments.", "This is the lowest state found from 24 collinear starts. The list's distances and energies, per magnetic atom, are from rougher runs with fewer k-points, on the structure relaxed from parallel spins. With the full k-points, and relaxed only where that promised a gain, this state lies 5.9 meV per magnetic atom below parallel spins. Relaxing this order promised next to no gain, so its structure is the one to which the parallel start relaxed. The list leaves out further states, from −0.3 up. The atoms that count as magnetic here are 7/12 of the Ti and all of the Ni."]}}